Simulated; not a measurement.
{"formula": "Y6SiSe5", "space_group": "C2/m", "property": "relaxed structure and formation energy", "method": {"name": "r²SCAN", "program": "dft", "known_error": "On compounds other than oxides and halides in our tests, it missed measured formation enthalpies by 0.06 eV per atom and volumes by 1.6% on average. Its competing phases and elements may have used any of our builds. Put on one zero, their energies agreed within 0.13 meV per atom in nine of ten, but about one magnetic run in fifty ended in another state."}, "notes": ["A learned potential took the relaxation's first steps, and DFT finished it. No distortion of lower symmetry was looked for, except any that an order of spins or orbitals brings, so the crystal may be unstable against one.", "The hull is built from a list of measured and predicted phases of these elements, in the same method. Most of those were relaxed by a learned potential and then loosely by DFT, which in a few left the potential's cell as it was.", "In our tests the cohesive energies of 22 transition metals missed by 0.4 eV per atom on average, and a compound carries its elements' errors in proportion.", "The states at the Fermi level are averaged over about 0.1 eV.", "A label such as Y1 counts that element's sites, in the structure's order.", "The formation energy is relative to hcp Y (ferromagnetic in r²SCAN, unlike the real metal; the moments lower that metal by about 40 meV per Y atom), diamond Si and trigonal Se.", "Our list of phases has no other structure of this formula, so none was compared."], "values": {"formation_energy_eV_per_atom": -1.91, "energy_above_hull_meV_per_atom": 0, "cohesive_energy_eV_per_atom": 5.41, "band_gap_eV": 0.0, "states_at_fermi_level_per_eV_per_atom": 0.39, "unenhanced_sommerfeld_coefficient_mJ_per_K2_per_mol_of_atoms": 0.92, "density_g_per_cm3": 5.46, "volume_Å3_per_atom": 24.25, "magnetic_order": "none", "dimensions_of_bonding": 3, "is_polar": false, "nearest_neighbours_Å": {"Y–Si": 2.77, "Y–Se": 2.89}, "neighbours": {"Y1": "1 Si at 2.77 Å and 5 Se (2 at 2.90, 2 at 2.92 and 1 at 3.02 Å)", "Y2": "1 Si at 2.78 Å and 5 Se at 2.89 to 2.98 Å", "Si": "6 Y (2 at 2.77 and 4 at 2.78 Å) [octahedron]", "Se1": "6 Y (4 at 2.89 and 2 at 3.02 Å)", "Se2": "6 Y (4 at 2.90 and 2 at 2.91 Å)", "Se3": "6 Y (2 at 2.89, 2 at 2.92 and 2 at 2.98 Å)"}, "shortest_distances_of_other_pairs_Å": {"Y–Y": 3.91}, "lowest_mixture_of_other_formulas": [{"formula": "Y5SiSe4", "space_group": "I4/m", "share_of_atoms": 0.833, "formation_energy_eV_per_atom": -1.879, "structure_is_from": "Alexandria"}, {"formula": "YSe", "space_group": "Fm-3m", "share_of_atoms": 0.167, "formation_energy_eV_per_atom": -2.008, "structure_is_from": "the Materials Project"}], "energy_above_that_mixture_meV_per_atom": -9}, "structure": {"cell": {"a": 7.096, "b": 12.279, "c": 7.084, "beta": 109.44}, "sites": [["Y", "4i", 0.2382, 0, 0.7591], ["Y", "8j", 0.2393, 0.1596, 0.2406], ["Si", "2a", 0, 0, 0], ["Se", "2d", 0, 0.5, 0.5], ["Se", "4g", 0, 0.3339, 0], ["Se", "4h", 0, 0.1705, 0.5]], "relaxed_in": "r²SCAN", "before_relaxation": {"source": "a calculated one from the Alexandria database", "space_group": "C2/m", "cell": {"a": 7.104, "b": 12.293, "c": 7.124, "beta": 109.33}, "sites": [["Y", "4i", 0.2386, 0, 0.7598], ["Y", "8j", 0.2393, 0.1597, 0.24], ["Si", "2a", 0, 0, 0], ["Se", "2d", 0, 0.5, 0.5], ["Se", "4g", 0, 0.3338, 0], ["Se", "4h", 0, 0.1702, 0.5]]}}, "notes_on_the_results": {"notes": ["Through its 5 Se, each Y shares edges with 8 Y, and corners with 9 Y (Y–Se–Y 85 to 180°). That count leaves out Si.", "The relaxed crystal is itself among the listed phases, one from Alexandria.", "No lower state came from starting with parallel spins."]}, "run_times": {"relaxation_and_ground_state": ["The learned potential PET-MAD, first guess at the structure, which DFT may not use (12 atoms): 9 s on 4 vCPUs (AMD EPYC).", "r²SCAN single point, 2 runs (12 atoms): 18 s (32 k-points, spin-polarised) and 18 s (5×5×5 k-mesh, light settings) on 4 vCPUs (AMD EPYC).", "r²SCAN single point, 3 runs (12 atoms): from 10 s (5×5×5 k-mesh, spin-polarised, light settings) to 16 s (288 k-points) on 16 vCPUs (AMD EPYC), summing to 38 s.", "r²SCAN relaxation (12 atoms, 135 k-points, 4 steps): 12 s on 16 vCPUs (AMD EPYC).", "r²SCAN single point with band energies (12 atoms, 180 k-points, bands at 230 k-points): 18 s on 16 vCPUs (AMD EPYC).", "Together these used 21 vCPU-minutes."]}}